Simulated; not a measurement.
{"formula": "Y2WO6", "space_group": "P2/c", "property": "lattice thermal conductivity", "of": {"temperature_K": 600}, "method": {"name": "the phonons' Boltzmann equation with three-phonon, four-phonon and isotope scattering, and wave-like tunnelling between branches, on forces from r²SCAN", "program": "The DFT code, phono3py 4.13 and FourPhonon 1.3, with our own scripts for the force constants", "known_error": "In our test of r²SCAN near 300 K on 7 crystals with such strongly damped phonons, it was typically a factor of 1.4 from the measured value, and mostly too low."}, "notes": ["The crystal is taken as perfectly ordered, and any mixing of its elements on one kind of site, as in a solid solution, would usually lower the conductivity, and greatly if their masses differ widely.", "The conductivity is a mean over directions, for the perfect lattice as it is at 0 K, whether or not that survives to this temperature.", "The force constants were fitted to the forces in 70 randomly displaced supercells, with Born charges found by perturbation theory with r²SCAN.", "The strongest bonds set the cubic forces' share, which says little of a loosely held atom.", "The carriers' medians are weighted by the heat that each mode carries, and that of the free path needn't be the product of the other two. These medians follow whichever modes still carry the heat, so more scattering can raise them.", "Branches are counted from the lowest at each wavevector.", "The phonons' mesh has 135 wavevectors, and a listed mode's share of the heat is that of all its equivalent wavevectors together. The modes nearest Γ also stand for the longer waves that the mesh misses, so their shares, and those of the lowest frequencies, depend on the mesh.", "Tunnelling between branches is in the conductivity, and is left out of the shares of the heat and of the medians.", "The grains' walls are taken to scatter every phonon. The values by axis within one grain have the bulk crystal's tunnelling.", "An element's sites are numbered in the order in which the structure lists them.", "Wavevectors q are in the reciprocal axes of the conventional cell.", "The values leave out spin–orbit coupling.", "The remaining notes are on the crystal's structure and ground state.", "In a wide-gap oxide of Ti, V, Nb, Ta, Mo or W, the gap in r²SCAN is typically 0 to 15% below the measured edge of absorption, by our tests."], "caution": "Some of these results are doubtful; see the notes after them.", "values": {"conductivity_W_per_m_K": 2.7, "conductivity_by_axis_W_per_m_K": {"a": 2.6, "b": 3.1, "c": 2.5}, "principal_conductivities_W_per_m_K": [2.4, 2.6, 3.1], "isotopically_pure_conductivity_W_per_m_K": 2.7, "conductivity_in_100_nm_grains_W_per_m_K": 2.2, "conductivity_by_axis_within_one_100_nm_grain_W_per_m_K": {"a": 2.2, "b": 2.5, "c": 2.1}, "frequency_below_which_heat_is_carried_in_100_nm_grains_cm-1": {"50%": 66, "90%": 270}, "percent_of_heat_by_the_lowest_three_branches_in_100_nm_grains": 60, "lattice_thermal_diffusivity_mm2_per_s": 0.87, "isochoric_heat_capacity_MJ_per_m3_K": 3.08, "heat_carriers": {"median_free_path_nm": 18, "median_speed_km_per_s": 3.1, "median_lifetime_ps": 4.9, "percent_of_heat_capacity_that_carries_half_the_heat": 0.45}, "frequency_below_which_heat_is_carried_cm-1": {"50%": 57, "90%": 183}, "percent_of_heat_by_frequency_cm-1": {"0 to 50": 43, "50 to 100": 36, "100 to 150": 9, "150 to 200": 3, "200 to 250": 1, "250 to 300": 1, "300 to 350": 1, "350 to 400": 1, "400 to 450": 1, "over 450": 4}, "percent_of_heat_by_branch": {"1": 20, "2": 29, "3": 19, "4": 4, "5": 5, "6": 2, "7 to 108": 21}, "modes_that_carry_the_most_heat": [{"branch": 3, "at": "q = (0, 1/9, 0)", "equivalent_wavevectors": 2, "frequency_cm-1": 46, "speed_km_per_s": 6.5, "lifetime_ps": 20, "percent_of_heat": 7.9}, {"branch": 2, "at": "q = (1/5, 1/9, 0)", "equivalent_wavevectors": 4, "frequency_cm-1": 40, "speed_km_per_s": 3.4, "lifetime_ps": 16, "percent_of_heat": 4.0}, {"branch": 1, "at": "q = (0, 0, 1/3)", "equivalent_wavevectors": 2, "frequency_cm-1": 34, "speed_km_per_s": 3.3, "lifetime_ps": 20, "percent_of_heat": 3.5}, {"branch": 2, "at": "q = (0, 1/9, 0)", "equivalent_wavevectors": 2, "frequency_cm-1": 24, "speed_km_per_s": 3.5, "lifetime_ps": 29, "percent_of_heat": 3.2}, {"branch": 3, "at": "q = (1/5, 0, 0)", "equivalent_wavevectors": 2, "frequency_cm-1": 53, "speed_km_per_s": 5.4, "lifetime_ps": 8.0, "percent_of_heat": 3.2}, {"branch": 2, "at": "q = (1/5, 0, 0)", "equivalent_wavevectors": 2, "frequency_cm-1": 29, "speed_km_per_s": 3.3, "lifetime_ps": 21, "percent_of_heat": 3.1}, {"branch": 2, "at": "q = (1/5, 1/9, −1/3)", "equivalent_wavevectors": 4, "frequency_cm-1": 47, "speed_km_per_s": 3.1, "lifetime_ps": 13, "percent_of_heat": 3.0}, {"branch": 1, "at": "q = (1/5, 1/9, 0)", "equivalent_wavevectors": 4, "frequency_cm-1": 37, "speed_km_per_s": 3.2, "lifetime_ps": 12, "percent_of_heat": 2.7}], "heat_capacity_weighted_anharmonic_linewidth_percent_of_frequency": 4.2, "cubic_forces_at_classical_thermal_displacements_percent_of_harmonic": 19, "four_phonon_percent_of_heat_carrying_phonons_scattering": 6, "tunnelling_percent_of_conductivity": 28}, "structure": {"cell": {"a": 7.621, "b": 5.339, "c": 11.363, "beta": 104.45}, "sites": [["Y", "2e", 0, 0.182, 0.25], ["Y", "2f", 0.5, 0.2374, 0.25], ["Y", "4g", 0.2985, 0.3113, 0.9222], ["W", "4g", 0.221, 0.2469, 0.613], ["O", "4g", 0.0094, 0.1418, 0.8883], ["O", "4g", 0.1346, 0.3482, 0.4525], ["O", "4g", 0.2103, 0.4872, 0.2281], ["O", "4g", 0.2849, 0.037, 0.7712], ["O", "4g", 0.3516, 0.0208, 0.0702], ["O", "4g", 0.437, 0.4627, 0.6036]], "relaxed_in": "r²SCAN", "starting_structure": "a calculated one from the Materials Project"}, "ground_state": {"method": "r²SCAN", "program": "dft", "energy_above_hull_meV_per_atom": 0, "magnetic_order": "none"}, "notes_on_the_results": {"notes": ["The direction of the lowest principal value lies 22° from the normal to a and b.", "The conductivity would be 5% higher without four-phonon scattering, and unchanged in the relaxation-time approximation.", "Our own correction for the longest sound waves, which phono3py's mesh samples poorly, gives 14% of the conductivity.", "Tunnelling isn't calculated again for the mean values without four-phonon scattering, with one isotope of each element and in grains, but is held at 0.76 W/(m K).", "By the fitted force constants, the lowest optical mode at Γ is 78 cm⁻¹, moving the atoms mostly along a, with 49% of its kinetic energy on W, 38% on Y (17% on Y2 and 11% on Y3) and 13% on O; and the lowest mode of the waves that double the cell, at q = (0, 0, 1/2), is 50 cm⁻¹, moving the atoms mostly along a, with 43% of its kinetic energy on W, 39% on Y (18% on Y3 and 11% on Y2) and 18% on O.", "At 600 K its phonons are strongly damped. Heat then also shifts their frequencies, which is left out, and can change the value by a third or more.", "A separate calculation of its harmonic spectrum, by frozen waves, found no imaginary mode at its own wavevectors."]}, "run_times": {"this_property": ["Drawing of randomly displaced supercells: 3 s on 4 vCPUs (AMD EPYC).", "r²SCAN single point, 74 runs: from 8 s (108 atoms, 2 k-points) to 74 s (180 atoms, 6 k-points) on 16 vCPUs, summing to 30 min.", "r²SCAN DFPT permittivity and Born charges with their ground state (36 atoms, 18 k-points, further k-points of its own for the field's response): 28 s on 16 vCPUs (AMD EPYC).", "phono3py and FourPhonon, phonon Boltzmann transport with three-phonon scattering and randomly sampled four-phonon processes, after a fit of force constants to given forces (36 atoms, 135 three-phonon q-points): 13 min on 16 vCPUs (AMD EPYC).", "Together these used 12 vCPU-hours."]}}